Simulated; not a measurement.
{"material": "Au₂Pb on Si(111)", "family": "metallic compounds on silicon and germanium", "design": {"semiconductor": "Si", "face": "(111)", "contact": "Au2Pb"}, "name": "Au₂Pb on Si(111)", "semiconductor": "Si", "semiconductor_face": "(111)", "contact": "Au2Pb", "contact_structure": "relaxed from COD 1510457", "contact_space_group": "Fd-3m", "spin": "none, so any magnetic order is left out", "terminating_element": null, "segregated_element": null, "method": "Periodic cells of alternating semiconductor and contact, each with two interfaces and its own orientation of the contact, which takes the strain. The learned potential PET-MAD chose each cell's endings and arrangement. Our DFT code then relaxed all but the semiconductor's middle in r²SCAN (PAW, 480 eV). A barrier joins r²SCAN's Fermi level to the bulk's HSE06 band edges through the electrostatic potential in that middle, with spin–orbit coupling in the valence edge. It and the interface energy are means of the cell's two interfaces. The interface energy is against the bulk semiconductor and the strained contact, whose strain energy is the learned potential's, at the chemical potentials given, which are in the middle of any range that is left free, and against the pure element for any added atoms. That with no reservoir has each cell at the potentials that favour it least, of those that the two crystals allow. A relaxation has settled once its forces are under 0.12 eV/Å and the next step promises under 0.03 eV, or once they are under 0.35 eV/Å and two steps have gained under 0.03 eV.", "check_against_measurements": {"summary": "This method failed its comparison with measurements on such contacts. Against published barriers of 12 compound contacts on Si and Ge, half of them sputtered nitrides and most with one reading, it was 0.30 eV off (root mean square). The difference between two contacts was 0.36 eV off, which is worse than the 0.26 eV of predicting none, and had the right sign in only 7 of 18 pairs that differ by 0.2 eV or more. Three of the nitrides, including the worst miss, had an amorphous layer at the interface, which the calculation lacks, but it fails without them too. SiGe and interface energies are unchecked. So these values are this method's, and aren't known to be a real contact's.", "properties": {}}, "notes": ["every interface is clean and at 0 K; the search lets the outer 3 to 4 Å of each crystal mix, which for a reactive metal can take up most or all of the contact, as that may be only 11 Å thick", "the search is short and can miss the lowest arrangement, and the barriers have no image lowering or band bending", "the k-mesh is shifted to leave out the zone's centre, so states at a band's very edge aren't sampled; a negative barrier means that the Fermi level lies in the band, and its size is rough", "VASP supplied the band edges' small steps from the k-mesh to the true extrema, and the spin–orbit shift"], "caution": "Some of these results are doubtful; see the notes after them.", "electron_barrier_eV": 0.74, "hole_barrier_eV": 0.38, "hse06_band_gap_eV": 1.12, "interface_energy_J_per_m2": 0.54, "interface_energy_with_no_reservoir_J_per_m2": 0.55, "values_are": "means over the cells", "cells_without_a_result": 0, "barrier_standard_error_eV": 0.08, "barrier_standard_error_is": "from the 0.14 eV by which such a contact's cells usually scatter", "chemical_potentials_against_the_elements_eV": {"Si": 0.0, "Au": -0.04, "Pb": -0.09}, "cells": [{"contact_face": "(111)", "contact_strains_percent": [3.3, 3.3], "area_angstrom2": 89.7, "formula": "Au35Pb17Si112", "electron_barrier_eV": 0.71, "hole_barrier_eV": 0.4, "interface_energy_J_per_m2": 0.51, "k_mesh": [4, 4, 1], "largest_force_eV_per_angstrom": 0.06, "relaxation_settled": true, "thickest_mixed_layer_angstrom": 0.0, "contact_atoms": 52, "contact_atoms_over_3.6_angstrom_from_the_semiconductors": 36, "structure_from_the_learned_potential": {"lattice_angstrom": [[-1.923, 9.993, 0.0], [-7.693, -6.662, 0.0], [-0.956, 3.467, 38.737]], "species": ["Au", "Au", "Au", "Au", "Au", "Au", "Au", "Pb", "Au", "Pb", "Pb", "Pb", "Pb", "Au", "Au", "Au", "Au", "Au", "Au", "Si", "Si", "Si", "Si", "Si", "Si", "Si", "Si", "Si", "Si", "Si", "Si", "Si", "Si", "Si", "Si", "Si", "Si", "Si", "Si", "Si", "Si", "Si", "Si", "Si", "Si", "Si", "Si", "Si", "Si", "Si", "Si", "Si", "Si", "Si", "Si", "Si", "Si", "Si", "Si", "Si", "Si", "Si", "Si", "Si", "Si", "Si", "Si", "Si", "Si", "Si", "Si", "Si", "Si", "Si", "Si", "Si", "Si", "Si", "Si", "Si", "Si", "Si", "Si", "Si", "Si", "Si", "Si", "Si", "Si", "Si", "Si", "Si", "Si", "Si", "Si", "Si", "Si", "Si", "Si", "Si", "Si", "Si", "Si", "Si", "Si", "Si", "Si", "Si", "Si", "Si", "Si", "Si", "Si", "Si", "Si", "Si", "Si", "Si", "Si", "Si", "Si", "Si", "Si", "Si", "Si", "Si", "Si", "Si", "Si", "Si", "Si", "Au", "Au", "Au", "Au", "Au", "Au", "Au", "Pb", "Pb", "Pb", "Au", "Au", "Au", "Au", "Au", "Au", "Au", "Au", "Au", "Au", "Au", "Pb", "Pb", "Pb", "Pb", "Pb", "Pb", "Au", "Au", "Au", "Pb", "Pb", "Pb"], "cartesian_positions_angstrom": [[-2.062, 4.965, -16.678], [-4.491, -3.034, -16.132], [-1.594, 0.239, -16.374], [-3.495, 2.192, -17.28], [-6.941, -1.523, -16.861], [-0.782, 7.535, -16.264], [-5.055, 4.284, -16.063], [-8.043, 3.92, -16.102], [-4.192, -0.507, -17.397], [-3.871, 6.881, -14.457], [-1.988, 2.753, -14.647], [-5.632, 0.909, -15.205], [-6.351, -2.26, -13.956], [-1.333, 5.71, -13.949], [-1.498, -0.439, -13.732], [-6.226, 5.435, -13.728], [-4.61, 3.076, -13.578], [-8.033, 2.011, -13.738], [-7.197, -5.093, -13.598], [-1.833, 5.565, -11.568], [-1.873, -1.062, -11.459], [-5.771, -1.151, -11.408], [-3.884, 2.278, -11.438], [-5.799, 5.554, -11.392], [-7.694, 2.215, -11.396], [-7.64, -4.473, -11.316], [-3.8, 6.661, -10.733], [-3.84, 0.014, -10.722], [-1.91, 3.353, -10.687], [-7.665, -0.009, -10.617], [-5.788, 3.347, -10.569], [-5.75, -3.316, -10.512], [-1.901, 9.97, -10.526], [-3.829, 6.663, -8.325], [-3.839, 0.011, -8.314], [-1.918, 3.344, -8.295], [-7.687, -0.007, -8.252], [-5.771, 3.328, -8.219], [-5.753, -3.328, -8.183], [-1.919, 9.989, -8.191], [-3.84, 4.451, -7.478], [-3.815, -2.207, -7.476], [-1.927, 1.124, -7.473], [-1.922, 7.758, -7.46], [-5.761, 1.099, -7.465], [-7.693, -2.222, -7.456], [-7.687, 4.44, -7.436], [-7.693, -2.221, -5.104], [-1.923, 7.773, -5.104], [-5.77, 1.11, -5.104], [-7.693, 4.442, -5.104], [-1.923, 1.11, -5.104], [-3.846, 4.442, -5.104], [-3.846, -2.221, -5.104], [-5.77, -1.11, -4.318], [-7.693, 2.221, -4.318], [-3.846, 2.221, -4.318], [-5.77, 5.552, -4.318], [-7.693, -4.442, -4.318], [-1.923, 5.552, -4.318], [-1.923, -1.11, -4.318], [-5.77, -1.11, -1.963], [-7.693, 2.221, -1.963], [-3.846, 2.221, -1.963], [-5.77, 5.552, -1.963], [-7.693, -4.442, -1.963], [-1.923, 5.552, -1.963], [-1.923, -1.11, -1.963], [-3.846, 0.0, -1.178], [-5.77, 3.331, -1.178], [-1.923, 3.331, -1.178], [-3.846, 6.662, -1.178], [-5.77, -3.331, -1.178], [-7.693, 0.0, -1.178], [-1.923, 9.993, -1.178], [-3.846, 0.0, 1.178], [-5.77, 3.331, 1.178], [-1.923, 3.331, 1.178], [-3.846, 6.662, 1.178], [-5.77, -3.331, 1.178], [-7.693, 0.0, 1.178], [-1.923, 9.993, 1.178], [-1.923, 1.11, 1.963], [-3.846, 4.442, 1.963], [-7.693, -2.221, 1.963], [-1.923, 7.773, 1.963], [-3.846, -2.221, 1.963], [-5.77, 1.11, 1.963], [-7.693, 4.442, 1.963], [-1.923, 1.11, 4.318], [-3.846, 4.442, 4.318], [-7.693, -2.221, 4.318], [-1.923, 7.773, 4.318], [-3.846, -2.221, 4.318], [-5.77, 1.11, 4.318], [-7.693, 4.442, 4.318], [-7.693, -4.442, 5.104], [-1.923, 5.552, 5.104], [-5.77, -1.11, 5.104], [-7.693, 2.221, 5.104], [-1.923, -1.11, 5.104], [-3.846, 2.221, 5.104], [-5.77, 5.552, 5.104], [-7.69, -4.448, 7.446], [-3.868, 2.22, 7.461], [-5.78, 5.547, 7.464], [-1.937, -1.112, 7.456], [-1.919, 5.564, 7.466], [-5.779, -1.108, 7.473], [-7.698, 2.204, 7.469], [-1.926, 3.328, 8.19], [-7.7, -6.667, 8.224], [-3.852, 6.655, 8.252], [-3.855, 0.0, 8.251], [-5.778, -3.33, 8.253], [-5.792, 3.33, 8.269], [-7.691, -0.006, 8.317], [-1.922, 3.311, 10.531], [-7.684, -6.668, 10.578], [-3.839, 6.651, 10.625], [-3.869, 0.018, 10.623], [-5.837, -3.362, 10.628], [-5.81, 3.319, 10.643], [-7.689, -0.006, 10.721], [-1.948, 7.802, 11.446], [-3.872, -2.245, 11.359], [-3.836, 4.406, 11.279], [-1.9, 1.111, 11.392], [-5.752, 1.131, 11.526], [-7.756, -2.262, 11.475], [-7.721, 4.425, 11.481], [-5.02, -3.059, 13.45], [-3.203, -0.976, 13.369], [-2.194, 8.503, 13.707], [-1.748, 1.331, 13.766], [-8.105, -2.796, 13.797], [-5.301, 1.247, 13.875], [-8.067, 4.339, 13.835], [-7.839, -0.035, 14.503], [-3.58, 3.779, 13.938], [-4.368, 6.622, 15.24], [-4.908, -1.013, 15.672], [-1.849, -0.621, 15.901], [-6.287, -3.636, 15.804], [-3.528, 6.218, 18.146], [-6.16, 1.281, 16.744], [-3.531, 1.85, 16.084], [-4.234, -2.878, 17.695], [-8.616, 0.261, 17.497], [-9.537, -2.082, 16.198], [-3.532, -0.039, 18.128], [-8.638, 2.747, 16.068], [-6.278, 4.257, 16.948], [-5.885, 0.461, 19.733], [-3.456, 3.38, 18.729], [-7.051, -2.113, 18.177], [-8.206, -7.658, 18.94], [-8.462, -4.864, 17.286], [-8.392, -3.766, 20.207], [-3.117, -2.035, 20.051], [-7.275, 2.928, 19.246], [-5.327, -4.383, 20.256], [-9.249, -0.611, 20.61], [-2.717, 0.869, 21.008]]}, "structure_relaxed_in_r2scan": {"lattice_angstrom": [[-1.923, 9.993, 0.0], [-7.693, -6.662, 0.0], [-0.954, 3.409, 38.679]], "species": ["Au", "Au", "Au", "Au", "Au", "Au", "Au", "Pb", "Au", "Pb", "Pb", "Pb", "Pb", "Au", "Au", "Au", "Au", "Au", "Au", "Si", "Si", "Si", "Si", "Si", "Si", "Si", "Si", "Si", "Si", "Si", "Si", "Si", "Si", "Si", "Si", "Si", "Si", "Si", "Si", "Si", "Si", "Si", "Si", "Si", "Si", "Si", "Si", "Si", "Si", "Si", "Si", "Si", "Si", "Si", "Si", "Si", "Si", "Si", "Si", "Si", "Si", "Si", "Si", "Si", "Si", "Si", "Si", "Si", "Si", "Si", "Si", "Si", "Si", "Si", "Si", "Si", "Si", "Si", "Si", "Si", "Si", "Si", "Si", "Si", "Si", "Si", "Si", "Si", "Si", "Si", "Si", "Si", "Si", "Si", "Si", "Si", "Si", "Si", "Si", "Si", "Si", "Si", "Si", "Si", "Si", "Si", "Si", "Si", "Si", "Si", "Si", "Si", "Si", "Si", "Si", "Si", "Si", "Si", "Si", "Si", "Si", "Si", "Si", "Si", "Si", "Si", "Si", "Si", "Si", "Si", "Si", "Au", "Au", "Au", "Au", "Au", "Au", "Au", "Pb", "Pb", "Pb", "Au", "Au", "Au", "Au", "Au", "Au", "Au", "Au", "Au", "Au", "Au", "Pb", "Pb", "Pb", "Pb", "Pb", "Pb", "Au", "Au", "Au", "Pb", "Pb", "Pb"], "cartesian_positions_angstrom": [[-1.985, 4.878, -16.594], [-4.496, -3.084, -16.082], [-1.709, 0.402, -16.31], [-3.638, 2.333, -17.184], [-6.822, -1.583, -17.074], [-0.67, 7.336, -16.146], [-5.317, 4.256, -16.027], [-8.28, 3.691, -16.209], [-4.196, -0.484, -17.274], [-3.931, 6.863, -14.355], [-2.039, 2.744, -14.505], [-5.587, 1.009, -15.145], [-6.365, -2.127, -14.006], [-1.403, 5.658, -13.871], [-1.416, -0.459, -13.72], [-6.292, 5.435, -13.684], [-4.661, 3.13, -13.494], [-8.048, 2.055, -13.723], [-7.152, -5.045, -13.594], [-1.854, 5.56, -11.497], [-1.872, -1.074, -11.45], [-5.762, -1.152, -11.418], [-3.88, 2.274, -11.388], [-5.816, 5.544, -11.35], [-7.696, 2.208, -11.376], [-7.639, -4.471, -11.296], [-3.822, 6.66, -10.712], [-3.837, 0.004, -10.726], [-1.908, 3.344, -10.672], [-7.658, -0.012, -10.615], [-5.798, 3.335, -10.547], [-5.757, -3.308, -10.5], [-1.9, 9.965, -10.526], [-3.834, 6.664, -8.315], [-3.845, 0.006, -8.318], [-1.915, 3.335, -8.283], [-7.685, -0.005, -8.251], [-5.778, 3.325, -8.2], [-5.766, -3.322, -8.172], [-1.922, 9.99, -8.188], [-3.838, 4.45, -7.479], [-3.82, -2.207, -7.477], [-1.935, 1.116, -7.474], [-1.92, 7.757, -7.462], [-5.759, 1.096, -7.465], [-7.701, -2.216, -7.452], [-7.692, 4.443, -7.434], [-7.693, -2.221, -5.104], [-1.923, 7.773, -5.104], [-5.77, 1.11, -5.104], [-7.693, 4.442, -5.104], [-1.923, 1.11, -5.104], [-3.846, 4.442, -5.104], [-3.846, -2.221, -5.104], [-5.77, -1.11, -4.318], [-7.693, 2.221, -4.318], [-3.846, 2.221, -4.318], [-5.77, 5.552, -4.318], [-7.693, -4.442, -4.318], [-1.923, 5.552, -4.318], [-1.923, -1.11, -4.318], [-5.77, -1.11, -1.963], [-7.693, 2.221, -1.963], [-3.846, 2.221, -1.963], [-5.77, 5.552, -1.963], [-7.693, -4.442, -1.963], [-1.923, 5.552, -1.963], [-1.923, -1.11, -1.963], [-3.846, 0.0, -1.178], [-5.77, 3.331, -1.178], [-1.923, 3.331, -1.178], [-3.846, 6.662, -1.178], [-5.77, -3.331, -1.178], [-7.693, 0.0, -1.178], [-1.923, 9.993, -1.178], [-3.846, 0.0, 1.178], [-5.77, 3.331, 1.178], [-1.923, 3.331, 1.178], [-3.846, 6.662, 1.178], [-5.77, -3.331, 1.178], [-7.693, 0.0, 1.178], [-1.923, 9.993, 1.178], [-1.923, 1.11, 1.963], [-3.846, 4.442, 1.963], [-7.693, -2.221, 1.963], [-1.923, 7.773, 1.963], [-3.846, -2.221, 1.963], [-5.77, 1.11, 1.963], [-7.693, 4.442, 1.963], [-1.923, 1.11, 4.318], [-3.846, 4.442, 4.318], [-7.693, -2.221, 4.318], [-1.923, 7.773, 4.318], [-3.846, -2.221, 4.318], [-5.77, 1.11, 4.318], [-7.693, 4.442, 4.318], [-7.693, -4.442, 5.104], [-1.923, 5.552, 5.104], [-5.77, -1.11, 5.104], [-7.693, 2.221, 5.104], [-1.923, -1.11, 5.104], [-3.846, 2.221, 5.104], [-5.77, 5.552, 5.104], [-7.684, -4.44, 7.446], [-3.865, 2.229, 7.456], [-5.759, 5.55, 7.467], [-1.921, -1.106, 7.467], [-1.909, 5.573, 7.462], [-5.775, -1.095, 7.47], [-7.69, 2.213, 7.468], [-1.923, 3.338, 8.174], [-7.682, -6.652, 8.234], [-3.834, 6.662, 8.259], [-3.846, 0.011, 8.24], [-5.761, -3.324, 8.217], [-5.784, 3.334, 8.273], [-7.688, 0.004, 8.315], [-1.928, 3.342, 10.508], [-7.687, -6.637, 10.589], [-3.82, 6.681, 10.629], [-3.871, 0.036, 10.6], [-5.789, -3.324, 10.584], [-5.808, 3.324, 10.646], [-7.683, 0.021, 10.718], [-1.932, 7.824, 11.444], [-3.823, -2.199, 11.349], [-3.846, 4.43, 11.281], [-1.924, 1.143, 11.328], [-5.745, 1.132, 11.518], [-7.723, -2.253, 11.385], [-7.707, 4.466, 11.464], [-4.966, -3.547, 13.175], [-3.313, -1.451, 13.607], [-2.296, 8.493, 13.707], [-1.892, 1.115, 13.698], [-8.015, -2.94, 13.67], [-5.316, 1.147, 13.863], [-8.283, 4.196, 13.827], [-7.869, -0.098, 14.328], [-3.515, 3.595, 13.884], [-4.006, 6.507, 15.68], [-4.918, -0.868, 15.842], [-1.99, -0.62, 15.922], [-6.094, -3.458, 15.694], [-3.748, 6.258, 18.691], [-6.51, 1.2, 16.744], [-3.787, 1.833, 16.15], [-4.26, -2.819, 17.756], [-9.076, 0.294, 17.458], [-9.465, -2.178, 16.014], [-3.294, 0.132, 18.278], [-8.815, 2.745, 16.127], [-6.288, 4.165, 16.286], [-5.788, 0.248, 19.771], [-3.645, 3.372, 18.703], [-7.156, -1.945, 17.906], [-7.792, -7.351, 19.255], [-8.448, -4.844, 16.975], [-8.378, -3.812, 19.802], [-3.159, -1.789, 20.192], [-6.751, 2.974, 18.963], [-5.29, -4.395, 20.038], [-9.237, -0.67, 20.603], [-2.554, 1.065, 21.132]]}}, {"contact_face": "(111)", "contact_strains_percent": [1.5, 1.5], "area_angstrom2": 115.3, "formula": "Au54Pb23Si144", "electron_barrier_eV": 0.78, "hole_barrier_eV": 0.34, "interface_energy_J_per_m2": 0.59, "k_mesh": [4, 4, 1], "largest_force_eV_per_angstrom": 0.053, "relaxation_settled": true, "thickest_mixed_layer_angstrom": 0.0, "contact_atoms": 77, "contact_atoms_over_3.6_angstrom_from_the_semiconductors": 52, "structure_from_the_learned_potential": {"lattice_angstrom": [[11.539, 0.0, 0.0], [-5.77, 9.993, 0.0], [-2.239, 0.742, 40.151]], "species": ["Pb", "Pb", "Pb", "Pb", "Au", "Au", "Au", "Au", "Pb", "Pb", "Pb", "Pb", "Au", "Au", "Au", "Au", "Au", "Au", "Au", "Au", "Au", "Au", "Au", "Au", "Si", "Si", "Si", "Si", "Si", "Si", "Si", "Si", "Si", "Si", "Si", "Si", "Si", "Si", "Si", "Si", "Si", "Si", "Si", "Si", "Si", "Si", "Si", "Si", "Si", "Si", "Si", "Si", "Si", "Si", "Si", "Si", "Si", "Si", "Si", "Si", "Si", "Si", "Si", "Si", "Si", "Si", "Si", "Si", "Si", "Si", "Si", "Si", "Si", "Si", "Si", "Si", "Si", "Si", "Si", "Si", "Si", "Si", "Si", "Si", "Si", "Si", "Si", "Si", "Si", "Si", "Si", "Si", "Si", "Si", "Si", "Si", "Si", "Si", "Si", "Si", "Si", "Si", "Si", "Si", "Si", "Si", "Si", "Si", "Si", "Si", "Si", "Si", "Si", "Si", "Si", "Si", "Si", "Si", "Si", "Si", "Si", "Si", "Si", "Si", "Si", "Si", "Si", "Si", "Si", "Si", "Si", "Si", "Si", "Si", "Si", "Si", "Si", "Si", "Si", "Si", "Si", "Si", "Si", "Si", "Si", "Si", "Si", "Si", "Si", "Si", "Si", "Si", "Si", "Si", "Si", "Si", "Si", "Si", "Si", "Si", "Si", "Si", "Si", "Si", "Si", "Si", "Si", "Si", "Au", "Pb", "Au", "Au", "Au", "Au", "Au", "Au", "Au", "Pb", "Au", "Au", "Pb", "Au", "Au", "Au", "Au", "Au", "Au", "Au", "Au", "Au", "Au", "Au", "Au", "Pb", "Pb", "Pb", "Pb", "Pb", "Pb", "Pb", "Pb", "Au", "Au", "Au", "Au", "Pb", "Pb", "Pb", "Pb", "Au", "Au", "Au", "Au", "Au", "Au", "Au", "Au", "Au", "Au", "Au", "Au"], "cartesian_positions_angstrom": [[5.699, 3.481, -16.388], [2.972, 8.195, -16.351], [-2.538, 8.388, -16.197], [-0.118, 3.32, -16.712], [5.954, 6.84, -16.1], [0.279, 6.578, -15.956], [2.663, 1.632, -16.001], [8.904, 1.473, -16.024], [2.815, 4.722, -15.717], [8.426, 4.938, -15.492], [6.05, 0.349, -15.478], [11.665, -0.056, -15.8], [4.298, 2.511, -13.776], [7.346, 2.523, -13.781], [5.786, 5.12, -13.772], [-4.506, 7.908, -13.711], [1.289, 2.155, -13.65], [4.257, 7.386, -13.562], [-1.049, 5.519, -13.644], [-0.335, 8.242, -13.702], [1.683, 6.206, -13.581], [9.25, 0.001, -13.682], [-2.664, 9.961, -13.513], [-1.381, 2.668, -13.654], [-3.863, 8.861, -11.506], [0.03, 2.224, -11.516], [3.852, 8.914, -11.489], [7.678, 2.238, -11.421], [3.869, 2.228, -11.422], [5.779, 5.521, -11.407], [1.951, 5.616, -11.31], [-1.85, 5.519, -11.387], [-0.041, 8.845, -11.397], [5.784, 10.004, -10.673], [1.936, 3.351, -10.65], [-3.81, 6.639, -10.677], [1.897, 9.989, -10.674], [-1.943, 9.99, -10.631], [9.63, 3.303, -10.622], [3.897, 6.698, -10.59], [5.774, 3.322, -10.566], [0.008, 6.666, -10.498], [5.779, 9.998, -8.291], [1.931, 3.34, -8.268], [-3.828, 6.658, -8.286], [1.919, 9.99, -8.288], [-1.937, 9.997, -8.258], [9.63, 3.315, -8.251], [3.872, 6.687, -8.23], [5.771, 3.329, -8.218], [0.002, 6.669, -8.17], [1.921, 1.121, -7.468], [5.8, 7.783, -7.466], [9.618, 1.095, -7.47], [3.85, 4.454, -7.458], [7.704, 4.441, -7.464], [5.768, 1.1, -7.464], [-1.931, 7.782, -7.451], [0.008, 4.434, -7.451], [1.937, 7.784, -7.45], [7.693, 4.442, -5.104], [5.77, 7.773, -5.104], [9.616, 1.11, -5.104], [0.0, 4.442, -5.104], [-1.923, 7.773, -5.104], [1.923, 1.11, -5.104], [3.846, 4.442, -5.104], [1.923, 7.773, -5.104], [5.77, 1.11, -5.104], [-1.923, 5.552, -4.318], [-3.846, 8.883, -4.318], [0.0, 2.221, -4.318], [1.923, 5.552, -4.318], [0.0, 8.883, -4.318], [3.846, 2.221, -4.318], [5.77, 5.552, -4.318], [3.846, 8.883, -4.318], [7.693, 2.221, -4.318], [-1.923, 5.552, -1.963], [-3.846, 8.883, -1.963], [0.0, 2.221, -1.963], [1.923, 5.552, -1.963], [0.0, 8.883, -1.963], [3.846, 2.221, -1.963], [5.77, 5.552, -1.963], [3.846, 8.883, -1.963], [7.693, 2.221, -1.963], [0.0, 6.662, -1.178], [-1.923, 9.993, -1.178], [1.923, 3.331, -1.178], [3.846, 6.662, -1.178], [1.923, 9.993, -1.178], [5.77, 3.331, -1.178], [-3.846, 6.662, -1.178], [0.0, 0.0, -1.178], [-1.923, 3.331, -1.178], [0.0, 6.662, 1.178], [-1.923, 9.993, 1.178], [1.923, 3.331, 1.178], [3.846, 6.662, 1.178], [1.923, 9.993, 1.178], [5.77, 3.331, 1.178], [-3.846, 6.662, 1.178], [5.77, 9.993, 1.178], [-1.923, 3.331, 1.178], [1.923, 7.773, 1.963], [5.77, 1.11, 1.963], [3.846, 4.442, 1.963], [5.77, 7.773, 1.963], [9.616, 1.11, 1.963], [7.693, 4.442, 1.963], [-1.923, 7.773, 1.963], [1.923, 1.11, 1.963], [0.0, 4.442, 1.963], [1.923, 7.773, 4.318], [5.77, 1.11, 4.318], [3.846, 4.442, 4.318], [5.77, 7.773, 4.318], [9.616, 1.11, 4.318], [7.693, 4.442, 4.318], [-1.923, 7.773, 4.318], [1.923, 1.11, 4.318], [0.0, 4.442, 4.318], [3.846, 8.883, 5.104], [7.693, 2.221, 5.104], [5.77, 5.552, 5.104], [-3.846, 8.883, 5.104], [0.0, 2.221, 5.104], [-1.923, 5.552, 5.104], [0.0, 8.883, 5.104], [3.846, 2.221, 5.104], [1.923, 5.552, 5.104], [1.918, 5.553, 7.438], [3.842, 8.884, 7.44], [-3.854, 8.869, 7.456], [-0.02, 2.221, 7.465], [-0.011, 8.884, 7.467], [-1.939, 5.533, 7.477], [3.849, 2.221, 7.472], [5.768, 5.522, 7.469], [7.685, 2.218, 7.482], [3.844, 6.657, 8.2], [-5.774, 9.985, 8.22], [1.918, 3.335, 8.218], [-0.014, 6.654, 8.221], [1.933, 9.987, 8.254], [-3.859, 6.655, 8.26], [-1.94, 9.987, 8.264], [9.598, 3.316, 8.321], [5.766, 3.313, 8.335], [3.826, 6.677, 10.543], [-5.766, 9.979, 10.57], [1.906, 3.374, 10.571], [-0.006, 6.638, 10.574], [1.968, 9.998, 10.62], [-3.884, 6.67, 10.636], [-1.95, 9.987, 10.635], [9.598, 3.299, 10.718], [5.761, 3.311, 10.745], [1.888, 1.161, 11.353], [3.808, 4.494, 11.405], [5.71, 7.781, 11.42], [5.782, 1.017, 11.438], [1.904, 7.772, 11.382], [9.674, 1.052, 11.51], [-1.921, 7.747, 11.388], [-0.016, 4.438, 11.447], [7.677, 4.497, 11.552], [-0.035, 10.044, 13.667], [7.832, 2.168, 13.954], [1.322, 1.65, 13.631], [6.3, 5.032, 13.699], [5.096, 7.705, 13.751], [-2.498, 4.935, 13.725], [3.43, 5.224, 13.68], [-1.146, 7.412, 13.64], [10.182, 0.534, 13.844], [4.016, 2.463, 14.203], [0.306, 4.529, 13.81], [1.8, 7.632, 13.742], [-3.738, 8.77, 13.99], [8.944, 1.337, 16.597], [5.989, 6.498, 16.242], [3.236, 1.54, 16.951], [0.273, 6.585, 15.947], [5.988, 1.406, 16.262], [3.186, 6.684, 16.026], [0.343, 1.419, 16.161], [-2.704, 6.521, 16.183], [7.286, 4.03, 16.291], [4.655, 9.031, 16.291], [1.923, 3.958, 16.046], [-1.324, 9.058, 16.023], [1.276, 8.896, 17.604], [-1.182, 3.984, 16.607], [4.568, 4.176, 17.635], [-3.976, 8.926, 17.41], [7.114, 2.258, 18.814], [1.856, 5.932, 18.583], [1.023, 2.253, 18.99], [-4.334, 5.856, 19.421], [9.517, 0.34, 19.159], [4.436, 7.454, 18.739], [3.525, 0.649, 19.581], [-1.206, 6.558, 18.643], [3.7, 3.794, 20.643], [6.022, -1.234, 20.483], [9.82, 3.859, 20.009], [12.192, -0.972, 20.482], [8.022, 1.542, 21.637], [4.852, 6.478, 21.487], [2.188, 1.516, 22.114], [-1.05, 6.312, 21.546], [5.207, 1.393, 21.766], [1.957, 6.59, 21.917], [10.848, 1.429, 21.631], [7.672, 6.64, 22.222], [6.472, 4.045, 21.867], [9.206, -1.048, 21.554], [0.783, 4.032, 21.645], [3.497, -1.0, 21.954]]}, "structure_relaxed_in_r2scan": {"lattice_angstrom": [[11.539, 0.0, 0.0], [-5.77, 9.993, 0.0], [-2.207, 0.663, 39.958]], "species": ["Pb", "Pb", "Pb", "Pb", "Au", "Au", "Au", "Au", "Pb", "Pb", "Pb", "Pb", "Au", "Au", "Au", "Au", "Au", "Au", "Au", "Au", "Au", "Au", "Au", "Au", "Si", "Si", "Si", "Si", "Si", "Si", "Si", "Si", "Si", "Si", "Si", "Si", "Si", "Si", "Si", "Si", "Si", "Si", "Si", "Si", "Si", "Si", "Si", "Si", "Si", "Si", "Si", "Si", "Si", "Si", "Si", "Si", "Si", "Si", "Si", "Si", "Si", "Si", "Si", "Si", "Si", "Si", "Si", "Si", "Si", "Si", "Si", "Si", "Si", "Si", "Si", "Si", "Si", "Si", "Si", "Si", "Si", "Si", "Si", "Si", "Si", "Si", "Si", "Si", "Si", "Si", "Si", "Si", "Si", "Si", "Si", "Si", "Si", "Si", "Si", "Si", "Si", "Si", "Si", "Si", "Si", "Si", "Si", "Si", "Si", "Si", "Si", "Si", "Si", "Si", "Si", "Si", "Si", "Si", "Si", "Si", "Si", "Si", "Si", "Si", "Si", "Si", "Si", "Si", "Si", "Si", "Si", "Si", "Si", "Si", "Si", "Si", "Si", "Si", "Si", "Si", "Si", "Si", "Si", "Si", "Si", "Si", "Si", "Si", "Si", "Si", "Si", "Si", "Si", "Si", "Si", "Si", "Si", "Si", "Si", "Si", "Si", "Si", "Si", "Si", "Si", "Si", "Si", "Si", "Au", "Pb", "Au", "Au", "Au", "Au", "Au", "Au", "Au", "Pb", "Au", "Au", "Pb", "Au", "Au", "Au", "Au", "Au", "Au", "Au", "Au", "Au", "Au", "Au", "Au", "Pb", "Pb", "Pb", "Pb", "Pb", "Pb", "Pb", "Pb", "Au", "Au", "Au", "Au", "Pb", "Pb", "Pb", "Pb", "Au", "Au", "Au", "Au", "Au", "Au", "Au", "Au", "Au", "Au", "Au", "Au"], "cartesian_positions_angstrom": [[5.676, 3.446, -16.458], [2.874, 8.079, -16.375], [-2.49, 8.392, -16.184], [-0.186, 3.489, -16.469], [5.868, 6.849, -16.058], [0.215, 6.604, -15.938], [2.685, 1.609, -15.96], [8.888, 1.662, -15.933], [2.864, 4.636, -15.401], [8.328, 5.091, -15.411], [6.155, 0.325, -15.425], [11.63, -0.06, -15.691], [4.4, 2.392, -13.729], [7.319, 2.654, -13.733], [5.648, 5.061, -13.755], [-4.499, 7.891, -13.735], [1.207, 2.147, -13.701], [4.259, 7.402, -13.523], [-1.088, 5.51, -13.637], [-0.411, 8.28, -13.695], [1.627, 6.309, -13.558], [9.177, -0.016, -13.734], [-2.728, 9.991, -13.484], [-1.457, 2.665, -13.52], [-3.869, 8.84, -11.501], [0.046, 2.216, -11.491], [3.846, 8.917, -11.499], [7.668, 2.242, -11.382], [3.89, 2.212, -11.368], [5.762, 5.51, -11.383], [1.957, 5.618, -11.315], [-1.851, 5.501, -11.372], [-0.045, 8.833, -11.389], [5.779, 9.993, -10.686], [1.946, 3.354, -10.67], [-3.814, 6.621, -10.69], [1.894, 9.979, -10.693], [-1.95, 9.968, -10.62], [9.642, 3.286, -10.612], [3.89, 6.708, -10.588], [5.775, 3.326, -10.519], [0.008, 6.655, -10.495], [5.774, 9.994, -8.302], [1.938, 3.342, -8.279], [-3.834, 6.643, -8.294], [1.909, 9.993, -8.295], [-1.946, 9.99, -8.243], [9.627, 3.305, -8.24], [3.873, 6.684, -8.224], [5.772, 3.328, -8.186], [-0.0, 6.661, -8.167], [1.91, 1.122, -7.474], [5.801, 7.783, -7.471], [9.614, 1.085, -7.476], [3.846, 4.455, -7.457], [7.711, 4.436, -7.461], [5.76, 1.096, -7.463], [-1.94, 7.771, -7.455], [0.007, 4.425, -7.458], [1.935, 7.785, -7.458], [7.693, 4.442, -5.104], [5.77, 7.773, -5.104], [9.616, 1.11, -5.104], [0.0, 4.442, -5.104], [-1.923, 7.773, -5.104], [1.923, 1.11, -5.104], [3.846, 4.442, -5.104], [1.923, 7.773, -5.104], [5.77, 1.11, -5.104], [-1.923, 5.552, -4.318], [-3.846, 8.883, -4.318], [0.0, 2.221, -4.318], [1.923, 5.552, -4.318], [0.0, 8.883, -4.318], [3.846, 2.221, -4.318], [5.77, 5.552, -4.318], [3.846, 8.883, -4.318], [7.693, 2.221, -4.318], [-1.923, 5.552, -1.963], [-3.846, 8.883, -1.963], [0.0, 2.221, -1.963], [1.923, 5.552, -1.963], [0.0, 8.883, -1.963], [3.846, 2.221, -1.963], [5.77, 5.552, -1.963], [3.846, 8.883, -1.963], [7.693, 2.221, -1.963], [0.0, 6.662, -1.178], [-1.923, 9.993, -1.178], [1.923, 3.331, -1.178], [3.846, 6.662, -1.178], [1.923, 9.993, -1.178], [5.77, 3.331, -1.178], [-3.846, 6.662, -1.178], [0.0, 0.0, -1.178], [-1.923, 3.331, -1.178], [0.0, 6.662, 1.178], [-1.923, 9.993, 1.178], [1.923, 3.331, 1.178], [3.846, 6.662, 1.178], [1.923, 9.993, 1.178], [5.77, 3.331, 1.178], [-3.846, 6.662, 1.178], [5.77, 9.993, 1.178], [-1.923, 3.331, 1.178], [1.923, 7.773, 1.963], [5.77, 1.11, 1.963], [3.846, 4.442, 1.963], [5.77, 7.773, 1.963], [9.616, 1.11, 1.963], [7.693, 4.442, 1.963], [-1.923, 7.773, 1.963], [1.923, 1.11, 1.963], [0.0, 4.442, 1.963], [1.923, 7.773, 4.318], [5.77, 1.11, 4.318], [3.846, 4.442, 4.318], [5.77, 7.773, 4.318], [9.616, 1.11, 4.318], [7.693, 4.442, 4.318], [-1.923, 7.773, 4.318], [1.923, 1.11, 4.318], [0.0, 4.442, 4.318], [3.846, 8.883, 5.104], [7.693, 2.221, 5.104], [5.77, 5.552, 5.104], [-3.846, 8.883, 5.104], [0.0, 2.221, 5.104], [-1.923, 5.552, 5.104], [0.0, 8.883, 5.104], [3.846, 2.221, 5.104], [1.923, 5.552, 5.104], [1.92, 5.56, 7.444], [3.849, 8.888, 7.446], [-3.844, 8.874, 7.456], [-0.014, 2.233, 7.467], [-0.001, 8.891, 7.467], [-1.934, 5.536, 7.475], [3.858, 2.224, 7.474], [5.774, 5.534, 7.479], [7.686, 2.226, 7.476], [3.846, 6.668, 8.211], [-5.764, 9.995, 8.212], [1.924, 3.343, 8.215], [-0.006, 6.661, 8.217], [1.936, 9.997, 8.247], [-3.852, 6.662, 8.267], [-1.935, 9.996, 8.255], [9.597, 3.321, 8.314], [5.772, 3.32, 8.332], [3.824, 6.691, 10.558], [-5.764, 9.992, 10.559], [1.893, 3.385, 10.565], [-0.001, 6.664, 10.561], [1.976, 9.993, 10.609], [-3.861, 6.694, 10.643], [-1.935, 10.0, 10.624], [9.583, 3.317, 10.71], [5.756, 3.328, 10.75], [1.894, 1.163, 11.322], [3.795, 4.502, 11.399], [5.726, 7.791, 11.395], [5.796, 1.03, 11.411], [1.901, 7.78, 11.385], [9.672, 1.063, 11.485], [-1.9, 7.772, 11.388], [-0.027, 4.469, 11.406], [7.672, 4.52, 11.54], [0.09, 10.043, 13.638], [7.958, 2.166, 14.029], [1.379, 1.858, 13.554], [6.226, 4.991, 13.691], [5.132, 7.711, 13.718], [-2.59, 5.024, 13.681], [3.384, 5.201, 13.685], [-1.218, 7.513, 13.674], [10.261, 0.535, 13.793], [4.182, 2.438, 14.118], [0.196, 4.576, 13.768], [1.793, 7.619, 13.741], [-3.799, 8.95, 14.118], [9.074, 1.532, 16.671], [6.101, 6.597, 16.172], [3.323, 1.571, 16.842], [0.322, 6.596, 15.973], [6.109, 1.488, 16.31], [3.184, 6.666, 16.028], [0.465, 1.304, 16.088], [-2.617, 6.612, 16.091], [7.289, 4.058, 16.344], [4.725, 9.047, 16.299], [1.792, 3.837, 15.879], [-1.106, 9.101, 16.112], [1.815, 9.012, 17.242], [-1.134, 4.08, 16.672], [4.436, 4.342, 17.285], [-3.788, 8.947, 17.582], [6.818, 2.232, 19.053], [1.398, 5.732, 18.867], [0.924, 2.136, 18.914], [-4.369, 5.788, 19.046], [9.572, 0.485, 19.199], [4.014, 7.442, 18.773], [3.668, 0.67, 19.459], [-1.44, 6.659, 18.666], [3.764, 3.637, 20.34], [6.01, -1.246, 20.068], [9.691, 3.786, 20.035], [12.032, -1.169, 20.408], [8.103, 1.565, 21.677], [4.778, 6.351, 21.322], [2.243, 1.436, 21.983], [-1.007, 6.28, 21.483], [5.28, 1.247, 21.755], [1.886, 6.476, 21.87], [10.914, 1.31, 21.597], [7.685, 6.569, 21.987], [6.424, 4.043, 21.795], [9.028, -1.132, 21.418], [0.773, 3.938, 21.546], [3.541, -1.076, 21.734]]}}, {"contact_face": "(111)", "contact_strains_percent": [3.3, 3.3], "area_angstrom2": 89.7, "formula": "Au41Pb19Si112", "electron_barrier_eV": 0.73, "hole_barrier_eV": 0.39, "interface_energy_J_per_m2": 0.51, "k_mesh": [4, 4, 1], "largest_force_eV_per_angstrom": 0.059, "relaxation_settled": true, "thickest_mixed_layer_angstrom": 0.0, "contact_atoms": 60, "contact_atoms_over_3.6_angstrom_from_the_semiconductors": 41, "structure_from_the_learned_potential": {"lattice_angstrom": [[-1.923, 9.993, 0.0], [-7.693, -6.662, 0.0], [-0.628, -2.508, 40.491]], "species": ["Pb", "Pb", "Pb", "Au", "Au", "Au", "Pb", "Pb", "Pb", "Au", "Au", "Au", "Au", "Au", "Pb", "Au", "Au", "Au", "Au", "Si", "Si", "Si", "Si", "Si", "Si", "Si", "Si", "Si", "Si", "Si", "Si", "Si", "Si", "Si", "Si", "Si", "Si", "Si", "Si", "Si", "Si", "Si", "Si", "Si", "Si", "Si", "Si", "Si", "Si", "Si", "Si", "Si", "Si", "Si", "Si", "Si", "Si", "Si", "Si", "Si", "Si", "Si", "Si", "Si", "Si", "Si", "Si", "Si", "Si", "Si", "Si", "Si", "Si", "Si", "Si", "Si", "Si", "Si", "Si", "Si", "Si", "Si", "Si", "Si", "Si", "Si", "Si", "Si", "Si", "Si", "Si", "Si", "Si", "Si", "Si", "Si", "Si", "Si", "Si", "Si", "Si", "Si", "Si", "Si", "Si", "Si", "Si", "Si", "Si", "Si", "Si", "Si", "Si", "Si", "Si", "Si", "Si", "Si", "Si", "Si", "Si", "Si", "Si", "Si", "Si", "Si", "Si", "Si", "Si", "Si", "Si", "Au", "Au", "Au", "Au", "Au", "Au", "Pb", "Au", "Pb", "Pb", "Au", "Au", "Au", "Au", "Au", "Au", "Au", "Au", "Au", "Au", "Pb", "Pb", "Pb", "Pb", "Pb", "Pb", "Au", "Au", "Au", "Pb", "Pb", "Pb", "Au", "Au", "Au", "Au", "Au", "Au", "Au", "Au", "Au"], "cartesian_positions_angstrom": [[-3.894, 7.388, -16.818], [-0.631, 3.522, -16.17], [-6.01, 2.13, -16.824], [-5.191, -1.49, -16.409], [-8.938, 3.054, -15.943], [-4.035, 4.489, -15.921], [-7.049, 5.485, -16.384], [-8.39, 0.142, -15.316], [-2.761, 0.638, -15.508], [-7.006, -2.624, -13.367], [-4.638, 2.284, -13.918], [-7.475, 2.518, -13.681], [-7.438, -5.35, -13.706], [-2.767, 5.7, -13.716], [-3.775, -2.243, -13.902], [-2.916, 8.735, -13.746], [-5.619, 4.928, -13.691], [-5.884, -0.174, -13.821], [-2.014, 3.003, -13.532], [-3.828, 2.221, -11.54], [-7.688, -4.409, -11.44], [-7.641, 2.248, -11.341], [-5.817, -1.095, -11.482], [-1.844, -1.146, -11.459], [-1.974, 5.572, -11.444], [-5.769, 5.513, -11.36], [-5.758, -3.318, -10.619], [-1.935, 3.346, -10.632], [-3.806, -0.007, -10.737], [-7.724, 0.005, -10.638], [-9.591, 3.346, -10.598], [-5.704, 3.308, -10.554], [-3.861, 6.662, -10.567], [-5.764, -3.318, -8.248], [-3.838, -0.0, -8.327], [-1.924, 3.325, -8.256], [-7.701, -0.005, -8.265], [-9.609, 3.351, -8.235], [-5.742, 3.318, -8.209], [-3.845, 6.672, -8.219], [-7.696, -2.223, -7.465], [-7.676, 4.448, -7.461], [-3.844, -2.203, -7.465], [-5.761, 1.088, -7.472], [-1.93, 1.107, -7.469], [-3.832, 4.447, -7.451], [-1.917, 7.784, -7.46], [-7.693, -2.221, -5.104], [-1.923, 7.773, -5.104], [-5.77, 1.11, -5.104], [-7.693, 4.442, -5.104], [-1.923, 1.11, -5.104], [-3.846, 4.442, -5.104], [-3.846, -2.221, -5.104], [-5.77, -1.11, -4.318], [-7.693, 2.221, -4.318], [-3.846, 2.221, -4.318], [-5.77, 5.552, -4.318], [-7.693, -4.442, -4.318], [-1.923, 5.552, -4.318], [-1.923, -1.11, -4.318], [-5.77, -1.11, -1.963], [-7.693, 2.221, -1.963], [-3.846, 2.221, -1.963], [-5.77, 5.552, -1.963], [-7.693, -4.442, -1.963], [-1.923, 5.552, -1.963], [-1.923, -1.11, -1.963], [-3.846, 0.0, -1.178], [-5.77, 3.331, -1.178], [-1.923, 3.331, -1.178], [-3.846, 6.662, -1.178], [-5.77, -3.331, -1.178], [-7.693, 0.0, -1.178], [-1.923, 9.993, -1.178], [-3.846, 0.0, 1.178], [-5.77, 3.331, 1.178], [-1.923, 3.331, 1.178], [-3.846, 6.662, 1.178], [-5.77, -3.331, 1.178], [-7.693, 0.0, 1.178], [-1.923, 9.993, 1.178], [-1.923, 1.11, 1.963], [-3.846, 4.442, 1.963], [-7.693, -2.221, 1.963], [-1.923, 7.773, 1.963], [-3.846, -2.221, 1.963], [-5.77, 1.11, 1.963], [-7.693, 4.442, 1.963], [-1.923, 1.11, 4.318], [-3.846, 4.442, 4.318], [-7.693, -2.221, 4.318], [-1.923, 7.773, 4.318], [-3.846, -2.221, 4.318], [-5.77, 1.11, 4.318], [-7.693, 4.442, 4.318], [-7.693, -4.442, 5.104], [-1.923, 5.552, 5.104], [-5.77, -1.11, 5.104], [-7.693, 2.221, 5.104], [-1.923, -1.11, 5.104], [-3.846, 2.221, 5.104], [-5.77, 5.552, 5.104], [-1.934, -1.115, 7.446], [-5.786, 5.571, 7.456], [-7.7, 2.206, 7.455], [-3.838, 2.232, 7.46], [-5.779, -1.12, 7.473], [-1.913, 5.54, 7.477], [-7.709, -4.436, 7.471], [-5.777, 3.343, 8.187], [-3.845, 6.656, 8.223], [-1.933, 9.987, 8.208], [-3.853, 0.009, 8.224], [-7.685, -0.004, 8.292], [-5.791, -3.34, 8.298], [-1.929, 3.326, 8.325], [-5.8, 3.381, 10.533], [-3.852, 6.668, 10.575], [-1.942, 9.953, 10.55], [-3.842, 0.022, 10.578], [-7.678, -0.006, 10.678], [-5.822, -3.362, 10.689], [-1.934, 3.302, 10.733], [-5.73, 1.187, 11.366], [-3.899, 4.456, 11.433], [-7.744, 4.367, 11.43], [-1.93, 7.758, 11.415], [-3.865, -2.208, 11.328], [-1.902, 1.02, 11.47], [-7.714, -2.217, 11.554], [-5.313, 2.82, 13.303], [-8.148, 3.474, 13.649], [-3.986, 5.37, 13.671], [-1.848, 7.535, 13.761], [-1.548, 0.22, 13.734], [-3.415, -1.92, 13.628], [-5.701, -0.041, 14.075], [-7.81, -2.094, 13.955], [-5.361, -3.938, 14.397], [-2.472, 2.857, 14.444], [-7.512, 1.68, 15.632], [-3.776, 7.442, 15.774], [-7.162, -2.63, 16.686], [-4.772, 2.17, 16.339], [-0.066, 1.449, 15.867], [-6.048, -0.174, 17.222], [-4.11, 4.822, 16.449], [-3.396, -0.248, 15.973], [-1.452, 5.919, 16.126], [-7.057, 4.199, 16.902], [-4.16, -2.962, 17.56], [-2.112, 2.271, 17.892], [-9.724, 2.366, 17.462], [-6.702, -3.607, 19.54], [-5.055, 3.61, 19.013], [-8.384, -0.232, 19.092], [-2.706, -0.535, 18.721], [-9.659, -2.629, 20.091], [-7.998, 3.419, 19.613], [-8.781, -6.015, 20.795], [-5.205, -0.048, 20.023], [-4.535, 6.899, 20.502], [-6.62, 4.882, 21.613], [-3.779, -0.0, 22.663], [-9.838, -0.868, 22.157], [-5.224, -2.356, 21.815], [-2.933, 2.7, 22.327], [-8.365, 1.474, 21.582], [-7.93, -3.098, 22.448], [-5.66, 2.228, 21.767], [-3.335, 8.455, 22.643]]}, "structure_relaxed_in_r2scan": {"lattice_angstrom": [[-1.923, 9.993, 0.0], [-7.693, -6.662, 0.0], [-0.546, -2.516, 40.408]], "species": ["Pb", "Pb", "Pb", "Au", "Au", "Au", "Pb", "Pb", "Pb", "Au", "Au", "Au", "Au", "Au", "Pb", "Au", "Au", "Au", "Au", "Si", "Si", "Si", "Si", "Si", "Si", "Si", "Si", "Si", "Si", "Si", "Si", "Si", "Si", "Si", "Si", "Si", "Si", "Si", "Si", "Si", "Si", "Si", "Si", "Si", "Si", "Si", "Si", "Si", "Si", "Si", "Si", "Si", "Si", "Si", "Si", "Si", "Si", "Si", "Si", "Si", "Si", "Si", "Si", "Si", "Si", "Si", "Si", "Si", "Si", "Si", "Si", "Si", "Si", "Si", "Si", "Si", "Si", "Si", "Si", "Si", "Si", "Si", "Si", "Si", "Si", "Si", "Si", "Si", "Si", "Si", "Si", "Si", "Si", "Si", "Si", "Si", "Si", "Si", "Si", "Si", "Si", "Si", "Si", "Si", "Si", "Si", "Si", "Si", "Si", "Si", "Si", "Si", "Si", "Si", "Si", "Si", "Si", "Si", "Si", "Si", "Si", "Si", "Si", "Si", "Si", "Si", "Si", "Si", "Si", "Si", "Si", "Au", "Au", "Au", "Au", "Au", "Au", "Pb", "Au", "Pb", "Pb", "Au", "Au", "Au", "Au", "Au", "Au", "Au", "Au", "Au", "Au", "Pb", "Pb", "Pb", "Pb", "Pb", "Pb", "Au", "Au", "Au", "Pb", "Pb", "Pb", "Au", "Au", "Au", "Au", "Au", "Au", "Au", "Au", "Au"], "cartesian_positions_angstrom": [[-3.869, 7.193, -16.773], [-0.735, 3.62, -16.089], [-6.127, 2.146, -16.717], [-5.531, -1.498, -16.282], [-9.195, 2.796, -15.816], [-4.161, 4.308, -15.97], [-7.305, 5.425, -16.505], [-8.608, 0.086, -14.865], [-2.861, 0.576, -15.737], [-6.895, -2.609, -13.392], [-4.333, 2.264, -13.851], [-7.176, 2.379, -13.76], [-6.82, -5.37, -13.673], [-2.856, 5.103, -13.647], [-3.756, -2.257, -14.0], [-3.111, 9.114, -13.627], [-5.75, 4.913, -13.726], [-5.826, -0.124, -13.769], [-1.643, 2.435, -13.413], [-3.828, 2.213, -11.447], [-7.664, -4.434, -11.417], [-7.651, 2.254, -11.394], [-5.834, -1.087, -11.45], [-1.891, -1.11, -11.365], [-2.002, 5.534, -11.438], [-5.785, 5.534, -11.378], [-5.764, -3.306, -10.607], [-1.922, 3.331, -10.604], [-3.852, -0.007, -10.675], [-7.756, 0.008, -10.669], [-9.587, 3.338, -10.588], [-5.733, 3.324, -10.563], [-3.871, 6.664, -10.587], [-5.769, -3.322, -8.239], [-3.853, 0.002, -8.288], [-1.916, 3.325, -8.232], [-7.717, 0.005, -8.286], [-9.604, 3.344, -8.227], [-5.75, 3.331, -8.217], [-3.858, 6.672, -8.232], [-7.693, -2.211, -7.465], [-7.679, 4.449, -7.455], [-3.85, -2.208, -7.461], [-5.778, 1.1, -7.474], [-1.929, 1.104, -7.467], [-3.834, 4.448, -7.452], [-1.927, 7.778, -7.461], [-7.693, -2.221, -5.104], [-1.923, 7.773, -5.104], [-5.77, 1.11, -5.104], [-7.693, 4.442, -5.104], [-1.923, 1.11, -5.104], [-3.846, 4.442, -5.104], [-3.846, -2.221, -5.104], [-5.77, -1.11, -4.318], [-7.693, 2.221, -4.318], [-3.846, 2.221, -4.318], [-5.77, 5.552, -4.318], [-7.693, -4.442, -4.318], [-1.923, 5.552, -4.318], [-1.923, -1.11, -4.318], [-5.77, -1.11, -1.963], [-7.693, 2.221, -1.963], [-3.846, 2.221, -1.963], [-5.77, 5.552, -1.963], [-7.693, -4.442, -1.963], [-1.923, 5.552, -1.963], [-1.923, -1.11, -1.963], [-3.846, 0.0, -1.178], [-5.77, 3.331, -1.178], [-1.923, 3.331, -1.178], [-3.846, 6.662, -1.178], [-5.77, -3.331, -1.178], [-7.693, 0.0, -1.178], [-1.923, 9.993, -1.178], [-3.846, 0.0, 1.178], [-5.77, 3.331, 1.178], [-1.923, 3.331, 1.178], [-3.846, 6.662, 1.178], [-5.77, -3.331, 1.178], [-7.693, 0.0, 1.178], [-1.923, 9.993, 1.178], [-1.923, 1.11, 1.963], [-3.846, 4.442, 1.963], [-7.693, -2.221, 1.963], [-1.923, 7.773, 1.963], [-3.846, -2.221, 1.963], [-5.77, 1.11, 1.963], [-7.693, 4.442, 1.963], [-1.923, 1.11, 4.318], [-3.846, 4.442, 4.318], [-7.693, -2.221, 4.318], [-1.923, 7.773, 4.318], [-3.846, -2.221, 4.318], [-5.77, 1.11, 4.318], [-7.693, 4.442, 4.318], [-7.693, -4.442, 5.104], [-1.923, 5.552, 5.104], [-5.77, -1.11, 5.104], [-7.693, 2.221, 5.104], [-1.923, -1.11, 5.104], [-3.846, 2.221, 5.104], [-5.77, 5.552, 5.104], [-1.937, -1.102, 7.441], [-5.79, 5.565, 7.457], [-7.685, 2.203, 7.462], [-3.851, 2.222, 7.459], [-5.781, -1.126, 7.473], [-1.919, 5.542, 7.467], [-7.698, -4.429, 7.466], [-5.768, 3.348, 8.225], [-3.85, 6.668, 8.192], [-1.922, 9.991, 8.18], [-3.862, -0.0, 8.236], [-7.692, -0.017, 8.284], [-5.782, -3.339, 8.31], [-1.935, 3.321, 8.278], [-5.767, 3.366, 10.582], [-3.846, 6.68, 10.53], [-1.926, 9.97, 10.517], [-3.863, -0.017, 10.592], [-7.696, -0.03, 10.668], [-5.808, -3.352, 10.712], [-1.952, 3.296, 10.657], [-5.758, 1.15, 11.344], [-3.861, 4.499, 11.39], [-7.723, 4.38, 11.382], [-1.933, 7.772, 11.358], [-3.842, -2.237, 11.378], [-1.916, 1.02, 11.382], [-7.746, -2.256, 11.5], [-5.771, 1.894, 13.615], [-8.217, 3.425, 13.55], [-3.72, 5.364, 13.645], [-1.972, 7.659, 13.726], [-1.544, 0.145, 13.637], [-3.299, -2.115, 13.697], [-5.796, -0.824, 14.316], [-8.011, -2.513, 13.873], [-4.688, -4.616, 14.712], [-2.923, 2.607, 14.015], [-7.681, 1.581, 15.661], [-3.624, 7.585, 16.005], [-7.162, -2.585, 16.703], [-4.772, 2.143, 16.306], [-0.041, 1.745, 15.426], [-6.113, -0.105, 17.237], [-4.113, 4.838, 16.506], [-3.336, -0.184, 15.91], [-1.564, 5.791, 15.852], [-6.678, 3.856, 17.295], [-4.188, -2.702, 17.484], [-2.077, 2.64, 17.515], [-9.579, 2.969, 17.342], [-6.546, -3.68, 19.487], [-4.744, 4.192, 19.576], [-8.751, -0.248, 18.764], [-2.654, -0.272, 18.63], [-9.343, -2.743, 20.09], [-7.825, 3.358, 19.756], [-8.74, -5.89, 20.713], [-5.265, 0.032, 19.931], [-4.67, 7.407, 20.628], [-6.702, 4.954, 21.867], [-3.751, -0.079, 22.49], [-10.006, -0.8, 21.998], [-5.392, -2.33, 21.808], [-2.902, 2.59, 22.215], [-8.201, 1.166, 21.361], [-8.102, -2.858, 22.643], [-5.658, 2.314, 21.638], [-2.97, 8.659, 22.68]]}}], "notes_on_the_results": {"notes": ["in cells 1 and 3 the thin contact has sheared, changed its structure or lost its order, as most atoms in its middle have left its crystal's sites, and the interface energy includes what that gained"]}, "run_times": ["structure search with the learned potential PET-MAD, 3 runs (164 to 221 atoms): 585 to 1,058 s each on 16 vCPUs (AMD EPYC, Intel Xeon).", "r²SCAN relaxation in our DFT code, 3 runs (164 to 221 atoms): 278 to 838 s each on 16 vCPUs (AMD EPYC, Intel Xeon).", "r²SCAN single point in our DFT code (164 atoms): 1,948 s on 16 vCPUs (Intel Xeon).", "r²SCAN single point in our DFT code (221 atoms): 315 s on 60 vCPUs (Intel Xeon).", "r²SCAN single point in our DFT code (172 atoms): 471 s on 16 vCPUs (Intel Xeon)."]}